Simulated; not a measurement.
{"formula": "Ba3ScBi3", "space_group": "Cmce", "property": "electric field gradients and quadrupole couplings", "method": {"name": "r²SCAN+rVV10", "program": "dft", "known_error": "In our tests on 74 crystals, 83 quadrupole couplings of various elements lay typically 10% from the measured ones, and within 25% four times in five, though small ones can be far off."}, "notes": ["The gradients are for atoms at rest. Vzz is the tensor's principal value of largest size. A coupling is the size of eQVzz/h, for the isotope's tabulated quadrupole moment Q (Stone, IAEA, INDC(NDS)-0833, 2021, and for Bi arXiv:2503.19488). A site's number counts its element's sites in the structure's order. The gradients are calculated with harder PAW data than usual, which can change the gradients at elements other than Bi by about a tenth.", "Spin–orbit coupling is left out, which can move the gradients at and beside Bi. In our tests it moved some heavy elements' by next to nothing, and Bi's in Bi₂Se₃ by over half.", "The remaining notes are on the crystal's structure and ground state.", "The ground state's band edges weren't searched for again with spin–orbit coupling, so its gap with that may be too wide. The ground state's two gaps alone don't show whether spin–orbit coupling has inverted the bands.", "Without spin–orbit coupling, the gap in r²SCAN+rVV10 of a compound of Pb, Bi or Po can be far wider than the real one, as it is in PbTe and Bi₂Te₃.", "With spin–orbit coupling a gap in r²SCAN+rVV10 is usually too narrow, unless the bands are inverted, so it needn't be nearer the real one than the gap without."], "caution": "Some of these results are doubtful; see the notes after them.", "structure": {"cell": {"a": 21.758, "b": 7.482, "c": 14.494}, "sites": [["Ba", "8f", 0, 0.1761, 0.1554], ["Ba", "16g", 0.177, 0.186, 0.8675], ["Sc", "8d", 0.4152, 0, 0], ["Bi", "8f", 0, 0.2226, 0.3973], ["Bi", "16g", 0.1604, 0.2053, 0.6221]], "relaxed_in": "r²SCAN+rVV10", "starting_structure": "a calculated one from the Alexandria database"}, "values": {"sites": {"Ba1": {"Vzz_1e21_V_per_m2": 4.36, "asymmetry": 0.77, "isotope": "137Ba", "quadrupole_coupling_size_MHz": 24.9, "highest_NQR_line_MHz": 13.6}, "Ba2": {"Vzz_1e21_V_per_m2": -2.51, "asymmetry": 0.74, "isotope": "137Ba", "quadrupole_coupling_size_MHz": 14.3, "highest_NQR_line_MHz": 7.77}, "Sc": {"Vzz_1e21_V_per_m2": 2.06, "asymmetry": 0.04, "isotope": "45Sc", "quadrupole_coupling_size_MHz": 10.9, "highest_NQR_line_MHz": 2.34}, "Bi1": {"Vzz_1e21_V_per_m2": 15.2, "asymmetry": 0.94, "Vzz_axis": "at 86° to its shortest bond (to Sc)", "isotope": "209Bi", "quadrupole_coupling_size_MHz": 155, "highest_NQR_line_MHz": 23.9}, "Bi2": {"Vzz_1e21_V_per_m2": -17.6, "asymmetry": 0.76, "Vzz_axis": "towards a neighbouring Sc", "isotope": "209Bi", "quadrupole_coupling_size_MHz": 180, "highest_NQR_line_MHz": 28.5}}}, "ground_state": {"method": "r²SCAN+rVV10", "program": "dft", "energy_above_hull_meV_per_atom": 8, "magnetic_order": "none"}, "notes_on_the_results": {"notes": ["By Löwdin's projections, Bi1's p orbital along the axis of Vzz holds 1.34 electrons, and the two across it 1.35 each on average; Bi2's p orbital along the axis of Vzz holds 1.35 electrons, and the two across it 1.34 each on average. These counts move charge from anions to cations, so they compare only between sites with like neighbours, and to about 0.03 electron. In our tests an imbalance of under 0.2 electron followed the gradient poorly.", "Where the asymmetry is near 1, Vzz's sign and axis say little.", "The remaining notes are on the crystal's structure and ground state.", "The crystal lies 8 meV per atom above another structure of this formula, one built by analogy with a form of Ba₃ScSb₃, in space group P2_1/c."]}, "run_times": {"this_property": ["r²SCAN+rVV10 single point with electric field gradients (28 atoms, 45 k-points, 800 eV cutoff): 2.1 min on 16 vCPUs (AMD EPYC).", "r²SCAN+rVV10 single point (28 atoms, 45 k-points): 68 s on 16 vCPUs (Intel Xeon).", "Together these used 52 vCPU-minutes."]}}